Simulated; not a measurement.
{"formula": "LiScUSe4", "space_group": "Imma", "property": "magnetic ground state among collinear orders", "method": {"name": "r²SCAN+rVV10", "program": "dft", "known_error": "On compounds of Ce, Yb and the actinides in our tests, it told rightly whether a magnet has a net moment or is an antiferromagnet in 29 of 41, and gave moments to 30 of 43 that have no magnetic order. Its competing phases and elements may have used any of our builds. Put on one zero, their energies agreed within 0.13 meV per atom in nine of ten, but about one magnetic run in fifty ended in another state."}, "notes": ["The moments are spins alone, and a site's is that within a sphere whose radius is about 0.4 of its atom's shortest bond.", "A label such as Se1 counts that element's sites, in the structure's order.", "The values with spin–orbit coupling rest on a further run, with no atom moved and the spins started along c. All the others leave it out. A small change in an actinide's spin doesn't show that the coupling matters little.", "A partly filled 5f shell has several states in r²SCAN, and a calculation can end in one that is up to 0.1 eV per atom above the lowest, with another gap and another ranking of the magnetic orders.", "The moments on uranium are the spins alone, without the orbital moment, which opposes the spin and is usually as large or larger. The real moments on uranium, and their order, may be quite different, or they may vanish.", "r²SCAN puts the filled 5f levels of uranium too high and the empty ones too low, so the real gap may be much wider than r²SCAN's.", "The ground state's band edges weren't searched for again with spin–orbit coupling, so its gap with that may be too wide. The ground state's two gaps alone don't show whether spin–orbit coupling has inverted the bands.", "With spin–orbit coupling a gap in r²SCAN+rVV10 is usually too narrow, unless the bands are inverted, so it needn't be nearer the real one than the gap without."], "caution": "Some of these results are doubtful; see the notes after them.", "values": {"magnetic_order": "antiferromagnetic", "kind_of_order_is_decided_in_this_method": true, "net_moment_μB_per_formula_unit": 0.0, "site_moments_μB": {"U": [2.01, -2.01], "Se1": [0.03, -0.03], "Se2": [0.04, -0.04]}, "with_spin_orbit": {"sizes_of_spin_moments_μB": {"U": 1.87}}, "without_it_on_the_same_k_points": {"sizes_of_spin_moments_μB": {"U": 2.01}}, "list_of_orders": [{"order": "the ground state's order (spins opposed in none of the U–U pairs at 4.18 Å and half at 6.84 Å)", "energy_meV_per_magnetic_atom": -2.2}, {"order": "parallel spins", "energy_meV_per_magnetic_atom": 0}, {"order": "spins opposed in half of the U–U pairs at 4.18 Å and half at 6.84 Å", "energy_meV_per_magnetic_atom": 3.8}, {"order": "spins opposed in all of the U–U pairs at 4.18 Å and half at 6.84 Å", "energy_meV_per_magnetic_atom": 9.0}]}, "structure": {"cell": {"a": 7.827, "b": 8.403, "c": 11.197}, "sites": [["Li", "4e", 0, 0.25, 0.6398], ["Sc", "4c", 0.25, 0.25, 0.25], ["U", "4a", 0, 0, 0], ["Se", "8h", 0, 0.0255, 0.2507], ["Se", "8i", 0.245, 0.25, 0.0073]], "relaxed_in": "r²SCAN+rVV10", "starting_structure": "a calculated one from the Alexandria database"}, "ground_state": {"method": "r²SCAN+rVV10", "program": "dft", "energy_above_hull_meV_per_atom": 34}, "notes_on_the_results": {"notes": ["By their coarse meshes of k-points, the list's energies can be several meV off.", "Spins are parallel out to 4.20 Å, and opposed in half of the U–U pairs at 6.83 Å and in all at 7.83 Å. The spins form alternating (101) layers, 6.4 Å apart.", "This is the lowest state found from nine collinear starts. The list's distances and energies, per U, are from rougher runs with fewer k-points, on the structure relaxed from parallel spins. With the two compared states relaxed and with the full k-points, this state lies 4.1 meV per U below parallel spins. The list leaves out further states, from +10.3 up. In the list, the state at 0 is a metal."]}}